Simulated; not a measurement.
{"formula": "SrPd4Sn2", "space_group": "I4/mcm", "property": "Bader charges", "method": {"name": "r²SCAN, with Bader's analysis of the density", "program": "our DFT code", "known_error": "In our tests on over 100 crystals, our DFT code's and VASP's mean charges of an element differed by 0.01 e in the median, and by about 0.3 e at most, in perchlorates, where our DFT code's match a calculation with all the electrons."}, "notes": ["A Bader charge is not an oxidation state: in a salt it's usually smaller, and in an alloy it also counts how the atoms share the space.", "Our own script averages the atoms' charges, and gives any maximum of the density on a bond between two like atoms of a non-metal or metalloid to those atoms.", "Electrons between the atoms, as in an electride, count as an atom's unless the density has a maximum there.", "The values leave out spin–orbit coupling."], "values": {"mean_charges_e": {"Sr": 1.41, "Pd": -0.58, "Sn": 0.45}, "mean_basin_volumes_Å3": {"Sr": 19.4, "Pd": 19.8, "Sn": 21.5}}, "structure": {"cell": {"a": 8.169, "c": 8.482}, "sites": [["Sr", "4a", 0, 0, 0.25], ["Pd", "16l", 0.146, 0.646, 0.163], ["Sn", "8h", 0.3485, 0.8485, 0]], "relaxed_in": "r²SCAN", "starting_structure": "a calculated one, made by putting other elements into a structure from the Materials Project or the Crystallography Open Database and relaxing it with the learned potential PET-OMat"}, "ground_state": {"method": "r²SCAN", "program": "our DFT code", "energy_above_hull_meV_per_atom": 0, "magnetic_order": "none"}, "run_times": {"this_property": ["Our DFT code, r²SCAN single point with Bader charges (14 atoms, 7×7×7 k-mesh): 34 s on 4 vCPUs (AMD EPYC)."]}}